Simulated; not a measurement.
{"formula": "CaBiF5", "space_group": "P2_1/c", "property": "electric field gradients and quadrupole couplings", "method": {"name": "r²SCAN", "program": "dft", "known_error": "In our tests on 74 crystals, 83 quadrupole couplings of various elements lay typically 10% from the measured ones, and within 25% four times in five, though small ones can be far off."}, "notes": ["The gradients are for atoms at rest. Vzz is the tensor's principal value of largest size. A coupling is the size of eQVzz/h, for the isotope's tabulated quadrupole moment Q (Stone, IAEA, INDC(NDS)-0833, 2021, and for Bi arXiv:2503.19488). A site's number counts its element's sites in the structure's order. The gradients are calculated with harder PAW data than usual, which can change the gradients at elements other than Bi by about a tenth.", "Spin–orbit coupling is left out, which can move the gradients at and beside Bi. In our tests it moved some heavy elements' by next to nothing, and Bi's in Bi₂Se₃ by over half.", "The remaining notes are on the crystal's structure and ground state.", "Without spin–orbit coupling, the gap in r²SCAN of a compound of Pb, Bi or Po can be far wider than the real one, as it is in PbTe and Bi₂Te₃.", "With spin–orbit coupling a gap in r²SCAN is usually too narrow, so it needn't be nearer the real one than the gap without."], "caution": "Some of these results are doubtful; see the notes after them.", "structure": {"cell": {"a": 4.615, "b": 11.413, "c": 7.622, "beta": 91.79}, "sites": [["Ca", "4e", 0.0492, 0.0154, 0.2505], ["Bi", "4e", 0.4474, 0.2459, 0.0343], ["F", "4e", 0.1479, 0.2273, 0.2451], ["F", "4e", 0.1613, 0.0929, 0.525], ["F", "4e", 0.155, 0.094, 0.9789], ["F", "4e", 0.3659, 0.6367, 0.7469], ["F", "4e", 0.3931, 0.6061, 0.2711]], "relaxed_in": "r²SCAN", "starting_structure": "a calculated one from the Alexandria database"}, "values": {"sites": {"Ca": {"Vzz_1e21_V_per_m2": 2.08, "asymmetry": 0.02, "isotope": "43Ca", "quadrupole_coupling_size_MHz": 2.05, "highest_NQR_line_MHz": 0.439}, "Bi": {"Vzz_1e21_V_per_m2": -25.5, "asymmetry": 0.57, "Vzz_axis": "towards a neighbouring F", "isotope": "209Bi", "quadrupole_coupling_size_MHz": 260, "highest_NQR_line_MHz": 42.2}, "F1": {"Vzz_1e21_V_per_m2": 7.78, "asymmetry": 0.51}, "F2": {"Vzz_1e21_V_per_m2": 5.55, "asymmetry": 0.19}, "F3": {"Vzz_1e21_V_per_m2": 6.51, "asymmetry": 0.18}, "F4": {"Vzz_1e21_V_per_m2": -5.49, "asymmetry": 0.86}, "F5": {"Vzz_1e21_V_per_m2": 5.29, "asymmetry": 0.26}}}, "ground_state": {"method": "r²SCAN", "program": "dft", "energy_above_hull_meV_per_atom": 39, "magnetic_order": "none"}, "notes_on_the_results": {"notes": ["By Löwdin's projections, Bi's p orbital along the axis of Vzz holds 0.48 electrons, and the two across it 0.41 each on average. These counts move charge from anions to cations, so they compare only between sites with like neighbours, and to about 0.03 electron. In our tests an imbalance of under 0.2 electron followed the gradient poorly.", "Where the asymmetry is near 1, Vzz's sign and axis say little."]}, "run_times": {"this_property": ["r²SCAN single point with electric field gradients (28 atoms, 108 k-points, 800 eV cutoff): 37 s on 16 vCPUs (AMD EPYC).", "r²SCAN single point (28 atoms, 108 k-points): 20 s on 16 vCPUs (AMD EPYC).", "Together these used 15 vCPU-minutes."]}}